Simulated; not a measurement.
{"formula": "La3Ni2RhPt6", "space_group": "R-3m", "property": "orbital make-up of the electronic states", "method": {"name": "r²SCAN, with Löwdin's projections of the states", "program": "our DFT code", "known_error": "In our tests on 61 crystals, our DFT code and VASP agreed within 0.05 eV on a centre and 1 point on a share nine times in ten, but another choice of orbitals often changes a share by 10 to 60% of itself, and typically moves a centre by 0.1 eV, or by 0.3 for an early metal's d and 0.7 for a metal's p."}, "notes": ["Our DFT code projects the states on free atoms' orbitals, made orthogonal by Löwdin's method, and our own script averages over energy, so counts and shares are approximate.", "A shell's centre is the mean energy of the middle 80% of its filled states, over all its element's atoms, and its marks are the means around their 10% and 90% points. Its count includes its share of the bonds, so a formally empty shell has one too.", "Energies are from the Fermi level, and states are counted down to −12 eV, or −17 for La 5d. A shell may have gaps between its marks, so its centre is a mean and needn't be a level. Weight in a distant band can pull a mark far out, and the centre too.", "Densities of states are of both spins, and are converged to about 5%, except beside narrow peaks and in dips. Those at the Fermi level are averaged over about 0.1 eV, so beside a steep edge they take in its tail.", "The rest of the states lies in shells that aren't named, such as most elements' outer s, or in no orbital, as between the atoms. Most metals' empty p shells aren't projected on, so their neighbours' counts and shares take in part of that weight.", "The d shell of La is wide enough to take in part of the neighbours' states, so its weight in the filled states and at the Fermi level can be too high.", "The f shell of La is empty in the free atom, so its count is mixed in from other states, and its weight in the filled states and at the Fermi level depends much on the projection.", "These states are calculated without spin–orbit coupling, which would split Pt 5d.", "The remaining notes are on the crystal's structure and ground state.", "r²SCAN can give a metal moments that are too large, or that the real one lacks, and can choose the wrong order."], "structure": {"cell": {"a": 5.418, "c": 25.889}, "sites": [["La", "3a", 0, 0, 0], ["La", "6c", 0, 0, 0.1406], ["Ni", "6c", 0, 0, 0.333], ["Rh", "3b", 0, 0, 0.5], ["Pt", "18h", 0.1661, 0.8339, 0.2547]], "relaxed_in": "r²SCAN", "starting_structure": "a calculated one from the Open Quantum Materials Database"}, "values": {"filled_shells": {"La 5d": {"electrons_per_atom": 2.2, "centre_eV": -3.23, "lower_mark_eV": -5.8, "upper_mark_eV": -0.7}, "La 4f": {"electrons_per_atom": 0.2, "centre_eV": -2.31, "lower_mark_eV": -4.8, "upper_mark_eV": -0.5}, "Ni 3d": {"electrons_per_atom": 8.8, "centre_eV": -1.69, "lower_mark_eV": -4.0, "upper_mark_eV": -0.7}, "Rh 4d": {"electrons_per_atom": 8.3, "centre_eV": -2.28, "lower_mark_eV": -4.6, "upper_mark_eV": -0.8}, "Pt 5d": {"electrons_per_atom": 8.9, "centre_eV": -3.65, "lower_mark_eV": -5.5, "upper_mark_eV": -1.4}}, "states_at_the_fermi_level_per_eV_per_atom": 0.59, "mean_states_per_eV_per_atom_in_ranges_from_the_fermi_level": {"−1.5 to 0 eV": 1.13, "−0.3 to 0 eV": 0.54, "0 to 0.3 eV": 0.78, "0 to 1.5 eV": 0.63}, "shares_at_the_fermi_level_percent": {"Pt 5d": 31, "La 5d": 21, "Ni 3d": 15, "Rh 4d": 8, "La 4f": 3, "the rest": 23}, "states_at_the_fermi_level_per_eV_per_atom_of_its_element": {"La 5d": 0.49, "La 4f": 0.066, "Ni 3d": 0.52, "Rh 4d": 0.56, "Pt 5d": 0.36}}, "ground_state": {"method": "r²SCAN", "program": "our DFT code", "energy_above_hull_meV_per_atom": 10, "magnetic_order": "antiferromagnetic"}, "notes_on_the_results": {"notes": ["Within 1.5 eV of the Fermi level the density of states, per eV and atom and averaged over about 0.1 eV, is highest (1.77) at −1.35 eV. Within 1.5 eV of the Fermi level it is lowest (0.33) at +0.60 eV."]}, "run_times": {"this_property": ["Our DFT code, r²SCAN single point with density of states (24 atoms, 8×8×8 k-mesh, 14×14×14 k-mesh for the density of states, spin-polarised): 5.4 min on 16 vCPUs (AMD EPYC)."]}}